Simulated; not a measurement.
{"formula": "FeCo3", "space_group": "P6_3/mmc", "property": "relaxed structure and formation energy", "method": {"name": "r²SCAN", "program": "dft", "known_error": "On magnetic metals in our tests, it missed measured formation enthalpies by 0.08 eV per atom and volumes by 2% on average. Its competing phases and elements may have used any of our builds. Put on one zero, their energies agreed within 0.13 meV per atom in nine of ten, but about one magnetic run in fifty ended in another state."}, "notes": ["A learned potential took the relaxation's first steps, and DFT finished it. No distortion of lower symmetry was looked for, except any that an order of spins or orbitals brings, so the crystal may be unstable against one.", "The hull is built from a list of measured and predicted phases of these elements, in the same method. Most of those were relaxed by a learned potential and then loosely by DFT, which in a few left the potential's cell as it was.", "In our tests the cohesive energies of 22 transition metals missed by 0.4 eV per atom on average, and a compound carries its elements' errors in proportion.", "The states at the Fermi level are averaged over about 0.1 eV.", "The formation energy is relative to ferromagnetic bcc Fe and ferromagnetic fcc Co (lower in r²SCAN than its usual form).", "r²SCAN puts the magnetic metals Cr, Fe and Co too low in energy beside many of their compounds, so one that has been made can seem unstable, most of all where that element is among its competing phases. In our tests, the formation energies of CoSb, Co₂P, Zr₂Co, HfCo₂, FeGe, FeSi and Cr₃Si lay about 0.1 to 0.2 eV per atom above measured ones, but those of Pt's alloys with Cr or Fe (CrPt₃, FePt, FePt₃ and Fe₃Pt) lay about as far below.", "r²SCAN can give a metal moments that are too large, or that the real one lacks, and can choose the wrong order."], "structure": {"cell": {"a": 4.94, "c": 4.188}, "sites": [["Fe", "2c", "1/3", "2/3", 0.25], ["Co", "6h", 0.8338, 0.6676, 0.25]], "relaxed_in": "r²SCAN", "before_relaxation": {"source": "a calculated one from the Open Quantum Materials Database", "space_group": "P6_3/mmc", "cell": {"a": 4.972, "c": 4.061}, "sites": [["Fe", "2c", "1/3", "2/3", 0.25], ["Co", "6h", 0.8339, 0.6678, 0.25]]}}, "values": {"formation_energy_eV_per_atom": 0.058, "energy_above_hull_meV_per_atom": 169, "cohesive_energy_eV_per_atom": 4.65, "band_gap_eV": 0.0, "states_at_fermi_level_per_eV_per_atom": 1.17, "unenhanced_sommerfeld_coefficient_mJ_per_K2_per_mol_of_atoms": 2.76, "density_g_per_cm3": 8.73, "volume_Å3_per_atom": 11.06, "magnetic_order": "ferromagnetic", "kind_of_order_is_decided_in_this_method": true, "net_moment_μB_per_formula_unit": 8.19, "dimensions_of_bonding": 3, "is_polar": false, "nearest_neighbours_Å": {"Co–Co": 2.46, "Fe–Co": 2.47}, "neighbours": {"Fe": "12 Co (6 at 2.47 and 6 at 2.54 Å) [anticuboctahedron]", "Co": "8 Co (2 at 2.46, 2 at 2.48 and 4 at 2.53 Å) and 4 Fe (2 at 2.47 and 2 at 2.54 Å) [anticuboctahedron]"}, "shortest_distances_of_other_pairs_Å": {"Fe–Fe": 3.54}, "lowest_mixture_of_other_formulas": [{"formula": "Fe3Co4", "space_group": "I4/mmm", "share_of_atoms": 0.583, "formation_energy_eV_per_atom": -0.189, "structure_is_from": "Alexandria"}, {"formula": "Co", "share_of_atoms": 0.417}], "energy_above_that_mixture_meV_per_atom": 169}, "notes_on_the_results": {"notes": ["Another structure of this formula, one from the Materials Project in space group Pm-3m, lies 72 meV per atom below the crystal. That structure has a formation energy of −0.013 eV per atom and 11.1 Å³ per atom, and is listed with 4 atoms in its primitive cell. On its own mesh of k-points, that structure's gap is zero in r²SCAN."]}, "run_times": {"relaxation_and_ground_state": ["The learned potential PET-OMat, first guess at the structure, which DFT may not use (8 atoms): 15 s on 4 vCPUs (AMD EPYC).", "r²SCAN single point, 11 runs (8 atoms): from 8 s (441 k-points, light settings) to 52 s (441 k-points, spin-polarised, light settings) on 4 vCPUs (Intel Xeon), summing to 4.2 min.", "r²SCAN single point, 5 runs (16 atoms, spin-polarised): from 5 s (245 k-points, light settings) to 19 s (490 k-points) on 16 vCPUs, summing to 52 s.", "r²SCAN relaxation, 6 runs (spin-polarised): from 9 s (8 atoms, 576 k-points, 6 steps) to 32 s (8 atoms, 576 k-points, 2 steps) on 16 vCPUs, summing to 2.0 min.", "r²SCAN single point, 2 runs (8 atoms, 441 k-points, spin-polarised, light settings): 43 to 67 s each on 4 vCPUs (Intel Xeon).", "r²SCAN single point with band energies (8 atoms, 1,200 k-points, bands at 209 k-points, spin-polarised): 13 s on 16 vCPUs (AMD EPYC).", "Together these used 75 vCPU-minutes."]}}